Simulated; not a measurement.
{"formula": "Hf2Pt4Zn3", "space_group": "C2/m", "property": "relaxed structure and formation energy", "method": {"name": "r²SCAN", "program": "our DFT code", "known_error": "On alloys and other crystals with few anions or none in our tests, it missed measured formation enthalpies by 0.05 eV per atom and volumes by 1.5% on average. Its competing phases and elements may have used any of our builds. Put on one zero, their energies agreed within 0.13 meV per atom in nine of ten, but about one magnetic run in fifty ended in another state."}, "notes": ["A learned potential took the relaxation's first steps, and DFT finished it. No distortion of lower symmetry was looked for, except any that an order of spins or orbitals brings, so the crystal may be unstable against one.", "The values with spin–orbit coupling rest on a further run, with no atom moved. All the others leave it out. In our tests on six compounds, our DFT code and VASP differed by 0.01 eV per atom on average in the coupling's effect on the formation energy.", "The hull is built from a list of measured and predicted phases of these elements, in the same method. Most of those were relaxed by a learned potential and then loosely by DFT, which in a few left the potential's cell as it was.", "In our tests the cohesive energies of 22 transition metals missed by 0.4 eV per atom on average, and a compound carries its elements' errors in proportion.", "The states at the Fermi level are averaged over about 0.1 eV.", "A label such as Pt1 counts that element's sites, in the structure's order.", "The formation energy is relative to hcp Hf, fcc Pt and hcp Zn.", "Our list of phases has no other structure of this formula, so none was compared."], "values": {"formation_energy_eV_per_atom": -0.848, "energy_above_hull_meV_per_atom": 52, "cohesive_energy_eV_per_atom": 5.28, "band_gap_eV": 0.0, "states_at_fermi_level_per_eV_per_atom": 0.28, "unenhanced_sommerfeld_coefficient_mJ_per_K2_per_mol_of_atoms": 0.65, "density_g_per_cm3": 15.61, "volume_Å3_per_atom": 15.76, "magnetic_order": "none", "formation_energy_with_spin_orbit_eV_per_atom": -0.832, "band_gap_with_spin_orbit_eV": 0.0, "states_at_fermi_level_with_spin_orbit_per_eV_per_atom": 0.29, "dimensions_of_bonding": 3, "is_polar": false, "nearest_neighbours_Å": {"Zn–Zn": 2.48, "Pt–Zn": 2.68, "Hf–Pt": 2.75}, "neighbours": {"Hf": "7 Pt at 2.75 to 2.86 Å and 5 Zn (2 at 2.84, 2 at 2.90 and 1 at 2.91 Å) [cuboctahedron]", "Pt1": "6 Zn at 2.68 to 2.86 Å, 3 Hf (2 at 2.75 and 1 at 2.86 Å) and 3 Pt (2 at 2.91 and 1 at 2.96 Å) [cuboctahedron]", "Pt2": "4 Zn (2 at 2.75, 1 at 2.81 and 1 at 2.85 Å), 4 Hf (1 at 2.77, 2 at 2.79 and 1 at 2.82 Å) and 4 Pt (2 at 2.89 and 2 at 2.91 Å) [cuboctahedron]", "Zn1": "8 Pt (4 at 2.75, 2 at 2.78 and 2 at 2.85 Å) and 4 Hf at 2.90 Å [cuboctahedron]", "Zn2": "3 Zn (1 at 2.48 and 2 at 3.01 Å), 6 Pt at 2.68 to 2.86 Å and 3 Hf (2 at 2.84 and 1 at 2.91 Å) [cuboctahedron]"}, "lowest_mixture_of_other_formulas": [{"formula": "HfPt2Zn", "space_group": "Pmmn", "share_of_atoms": 0.741, "formation_energy_eV_per_atom": -0.991, "structure_is_from": "OQMD"}, {"formula": "PtZn3", "space_group": "I4/mmm", "share_of_atoms": 0.148, "formation_energy_eV_per_atom": -0.441, "structure_is_from": "the Materials Project"}, {"formula": "HfPtZn", "space_group": "Cmcm", "share_of_atoms": 0.111, "formation_energy_eV_per_atom": -0.908, "structure_is_by_analogy": true}], "energy_above_that_mixture_meV_per_atom": 52}, "structure": {"cell": {"a": 8.701, "b": 4.042, "c": 8.46, "beta": 107.51}, "sites": [["Hf", "4i", 0.3171, 0, 0.7759], ["Pt", "4i", 0.0276, 0, 0.3355], ["Pt", "4i", 0.3435, 0, 0.1101], ["Zn", "2a", 0, 0, 0], ["Zn", "4i", 0.3509, 0, 0.4444]], "relaxed_in": "r²SCAN", "before_relaxation": {"source": "a calculated one from the Alexandria database", "space_group": "C2/m", "cell": {"a": 8.763, "b": 4.055, "c": 8.564, "beta": 107.27}, "sites": [["Hf", "4i", 0.3179, 0, 0.7771], ["Pt", "4i", 0.0261, 0, 0.3345], ["Pt", "4i", 0.3434, 0, 0.1093], ["Zn", "2a", 0, 0, 0], ["Zn", "4i", 0.3495, 0, 0.4446]]}}, "notes_on_the_results": {"notes": ["No lower state came from starting with parallel spins.", "Its electrons could fill whole bands, but these overlap the next by at least 1.39 eV."]}, "run_times": {"relaxation_and_ground_state": ["The learned potential PET-MAD, first guess at the structure, which DFT may not use (9 atoms): 10 s on 4 vCPUs (AMD EPYC).", "Our DFT code, r²SCAN single point, 2 runs (9 atoms): 11 s (240 k-points, light settings) and 12 s (72 k-points, spin-polarised) on 4 vCPUs (AMD EPYC).", "Our DFT code, r²SCAN single point, 3 runs (9 atoms): from 10 s to 11 s (both of those: 240 k-points, spin-polarised, light settings) on 16 vCPUs (AMD EPYC), summing to 32 s.", "Our DFT code, r²SCAN relaxation (9 atoms, 288 k-points, 6 steps): 14 s on 16 vCPUs (AMD EPYC).", "Our DFT code, r²SCAN single point with band energies (9 atoms, 300 k-points, bands at 418 k-points): 15 s on 16 vCPUs (AMD EPYC).", "Our DFT code, r²SCAN single point with density of states (9 atoms, 144 k-points, 1,152-point k-mesh for the density of states): 12 s on 16 vCPUs (AMD EPYC).", "Our DFT code, r²SCAN+SOC single point with density of states (9 atoms, 144 k-points, 1,152-point k-mesh for the density of states): 37 s on 16 vCPUs (AMD EPYC).", "Together these used 32 vCPU-minutes."]}}